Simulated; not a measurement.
{"formula": "PbS", "space_group": "Fm-3m", "property": "orbital make-up of the electronic states", "method": {"name": "r²SCAN+rVV10, with Löwdin's projections of the states", "program": "our DFT code", "known_error": "In our tests on 61 crystals, our DFT code and VASP agreed within 0.05 eV on a centre and 1 point on a share nine times in ten, but another choice of orbitals often changes a share by 10 to 60% of itself, and typically moves a centre by 0.1 eV, or by 0.3 for an early metal's d and 0.7 for a metal's p."}, "notes": ["Our DFT code projects the states on free atoms' orbitals, made orthogonal by Löwdin's method, and our own script averages over energy, so counts and shares are approximate.", "A shell's centre is the mean energy of the middle 80% of its filled states, over all its element's atoms, and its marks are the means around their 10% and 90% points. Its count includes its share of the bonds, so a formally empty shell has one too.", "Energies are from the valence-band top, and states are counted down to −17 eV. A shell may have gaps between its marks, so its centre is a mean and needn't be a level. Weight in a distant band can pull a mark far out, and the centre too.", "The shares of the highest filled and the lowest empty state are means over any states that are degenerate with them. Those within 0.3 eV can differ, since a flatter band nearby can outweigh that state.", "The rest of the states lies in shells that aren't named, such as most elements' outer s, or in no orbital, as between the atoms.", "These states are calculated without spin–orbit coupling, which would split Pb 6p, and could mix or swap the make-up of the band edges.", "The remaining notes are on the crystal's structure and ground state.", "The ground state's two gaps alone don't show whether spin–orbit coupling has inverted the bands.", "Without spin–orbit coupling, the gap in r²SCAN+rVV10 of a compound of Pb, Bi or Po can be far wider than the real one, as it is in PbTe and Bi₂Te₃.", "With spin–orbit coupling a gap in r²SCAN+rVV10 is usually too narrow, unless the bands are inverted, so it needn't be nearer the real one than the gap without."], "structure": {"cell": {"a": 5.941}, "sites": [["Pb", "4a", 0, 0, 0], ["S", "4b", 0.5, 0.5, 0.5]], "relaxed_in": "r²SCAN+rVV10", "starting_structure": "a calculated one from the Materials Project"}, "values": {"filled_shells": {"Pb 6s": {"electrons_per_atom": 1.9, "centre_eV": -7.45, "lower_mark_eV": -9.8, "upper_mark_eV": -1.6}, "Pb 6p": {"electrons_per_atom": 1.5, "centre_eV": null, "lower_mark_eV": null, "upper_mark_eV": -1.8}, "S 3p": {"electrons_per_atom": 4.7, "centre_eV": -2.77, "lower_mark_eV": -5.8, "upper_mark_eV": -1.1}}, "shares_within_0.3_eV_of_the_valence_band_top_percent": {"S 3p": 63, "Pb 6s": 26, "Pb 6p": 8, "the rest": 3}, "shares_within_0.3_eV_of_the_conduction_band_bottom_percent": {"Pb 6p": 69, "S 3p": 6, "Pb 6s": 1, "the rest": 23}, "shares_of_the_highest_filled_state_percent": {"S 3p": 70, "Pb 6s": 29, "the rest": 2}, "shares_of_the_lowest_empty_state_percent": {"Pb 6p": 74, "the rest": 26}}, "ground_state": {"method": "r²SCAN+rVV10", "program": "our DFT code", "energy_above_hull_meV_per_atom": 0, "magnetic_order": "none"}, "notes_on_the_results": {"notes": ["Part of Pb 6p lies far down, among the s bands, which pull its lower mark down to −12.9 eV, and can pull its centre too, which comes out at −4.62 eV, so neither is given as a value.", "The remaining notes are on the crystal's structure and ground state.", "The crystal's relaxation began in space group R3m with 2 atoms in the primitive cell, and ended within 0.03 Å of the higher symmetry of space group Fm-3m."]}, "run_times": {"this_property": ["Our DFT code, r²SCAN+rVV10 single point with density of states (2 atoms, 9×9×9 k-mesh, 16×16×16 k-mesh for the density of states): 14 s on 4 vCPUs (AMD EPYC)."]}}